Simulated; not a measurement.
{"formula": "Zr2IrPt3Si4", "space_group": "P-4m2", "property": "plasma frequency and Fermi velocity", "method": {"name": "r²SCAN", "program": "The DFT code and BoltzTraP2 26.3.1", "known_error": "In our tests on 28 metals, its plasma frequencies missed the measured ones by 13% in the median and were mostly too high, most of all in the magnets Fe and FeSn, at 1.7 and 2.6 times the measured."}, "notes": ["BoltzTraP2 interpolated the bands from 315 irreducible k-points. The sums over the Fermi surface are at 300 K, without spin–orbit coupling. The plasma frequency is Drude's, unscreened. All electrons are taken to have one mean free path λ, which isn't calculated. Correlations that make electrons heavier are left out."], "structure": {"cell": {"a": 3.878, "c": 10.614}, "sites": [["Zr", "2g", 0, 0.5, 0.2237], ["Ir", "1a", 0, 0, 0], ["Pt", "1b", 0.5, 0.5, 0], ["Pt", "2g", 0, 0.5, 0.6383], ["Si", "1c", 0.5, 0.5, 0.5], ["Si", "1d", 0, 0, 0.5], ["Si", "2g", 0, 0.5, 0.8595]], "relaxed_in": "r²SCAN", "starting_structure": "a calculated one from the Alexandria database"}, "values": {"plasma_frequency_eV": 2.53, "rms_fermi_velocity_1e5_m_per_s": 4.89, "resistivity_times_mean_free_path_1e-16_ohm_m2": 39.1, "lowest_plasma_frequency_eV": 1.89, "highest_plasma_frequency_eV": 2.79, "resistivity_times_mean_free_path_along_best_axis_1e-16_ohm_m2": 31.6, "resistivity_times_mean_free_path_along_worst_axis_1e-16_ohm_m2": 74.7}, "ground_state": {"method": "r²SCAN", "program": "dft", "energy_above_hull_meV_per_atom": 40, "magnetic_order": "none"}, "notes_on_the_results": {"notes": ["The plasma frequency is 2.79 eV in the ab plane and 1.89 along c, with a root mean square of 2.53. On their own k-mesh, these sums have 0.16 states per eV and atom at the Fermi level.", "The resistivity times λ is 31.6 × 10⁻¹⁶ Ω m² in the ab plane and 74.7 along c, with a harmonic mean of 39.1."]}, "run_times": {"this_property": ["r²SCAN single point with band energies (10 atoms, 294 k-points, bands at 56 k-points): 21 s on 4 vCPUs (AMD EPYC).", "r²SCAN single point with band energies, 4 runs (10 atoms, 294 k-points): from 10 s (bands at 140 k-points) to 23 s (bands at 320 k-points) on 16 vCPUs (AMD EPYC), summing to 61 s.", "BoltzTraP2, band interpolation and Boltzmann transport, 3 runs (10 atoms, 4 bands): from 3 s (56 irreducible k-points) to 4 s (315 irreducible k-points) on 4 vCPUs (AMD EPYC), summing to 10 s.", "Together these used 18 vCPU-minutes."]}}